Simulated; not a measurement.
{"formula": "C15H14BrN2O3V", "space_group": "Pc", "property": "band gap", "method": {"name": "HSE06, without phonons or spin–orbit coupling, but for the values that name the coupling", "program": "dft", "known_error": ""}, "notes": ["HSE06's band edges were sought on its k-mesh, at points where the ground state's bands lie at or near their edges, and where its own levels pointed to a narrower gap. So a place that symmetry doesn't fix is usually taken from those bands, and is only rough.", "Coordinates of k are in the reciprocal axes of the conventional cell."], "structure": {"cell": {"a": 12.604, "b": 6.136, "c": 9.48, "beta": 91.77}, "sites": [["N", "2a", -0.0013, 0.1638, 0.0061], ["N", "2a", 0.1913, 0.3212, 0.9659], ["H", "2a", 0.014, 0.0561, 0.0885], ["H", "2a", 0.1571, 0.4196, 0.6048], ["H", "2a", 0.1604, 0.3139, 0.1798], ["H", "2a", 0.2859, 0.4074, 0.4593], ["H", "2a", 0.387, 0.0809, 0.0984], ["H", "2a", 0.4131, 0.3303, 0.2903], ["H", "2a", 0.5216, 0.1726, 0.5096], ["H", "2a", 0.6158, 0.0229, 0.2912], ["H", "2a", 0.6961, 0.3377, 0.7457], ["H", "2a", 0.7143, 0.2917, 0.4424], ["H", "2a", 0.8726, 0.4287, 0.8438], ["H", "2a", 0.8917, 0.1966, 0.5451], ["H", "2a", 0.9741, 0.4229, 0.1498], ["H", "2a", 0.997, 0.5038, 0.9729], ["V", "2a", 0.1167, 0.0558, 0.8597], ["C", "2a", 0.0191, 0.3885, 0.0557], ["C", "2a", 0.1369, 0.4098, 0.0867], ["C", "2a", 0.2678, 0.4326, 0.9142], ["C", "2a", 0.3243, 0.1466, 0.7464], ["C", "2a", 0.3325, 0.3616, 0.8009], ["C", "2a", 0.3938, 0.0826, 0.6408], ["C", "2a", 0.4083, 0.5058, 0.7478], ["C", "2a", 0.4682, 0.2255, 0.5903], ["C", "2a", 0.4743, 0.4378, 0.6433], ["C", "2a", 0.6932, 0.0169, 0.8371], ["C", "2a", 0.7384, 0.2192, 0.8109], ["C", "2a", 0.7486, 0.1333, 0.421], ["C", "2a", 0.8382, 0.2716, 0.8671], ["C", "2a", 0.8482, 0.0819, 0.4784], ["C", "2a", 0.8933, 0.1203, 0.9508], ["O", "2a", 0.0519, 0.1371, 0.7184], ["O", "2a", 0.0894, 0.1946, 0.3969], ["O", "2a", 0.2559, 0.0054, 0.7933], ["Br", "2a", 0.5742, 0.368, 0.065]], "relaxed_in": "r²SCAN+rVV10", "starting_structure": "a measured one from the Crystallography Open Database"}, "values": {"band_gap_eV": 3.37, "gap_type": "indirect, but nearly direct", "valence_top_at": "near k = (0.5, 0.24, 0)", "conduction_bottom_at": "zone-boundary point k = (0, 0.5, 0)", "least_direct_gap_eV": 3.38, "least_direct_gap_at": "near k = (0.5, 0.27, 0)", "band_gap_with_spin_orbit_eV": 3.37}, "ground_state": {"method": "r²SCAN+rVV10", "program": "dft", "energy_above_hull_meV_per_atom": 231, "band_gap_eV": 2.6, "magnetic_order": "none"}, "notes_on_the_results": {"notes": ["Spin–orbit coupling doesn't change the gap in r²SCAN on this structure, and so is taken not to change HSE06's."]}, "run_times": {"this_property": ["HSE06 single point with band energies (72 atoms, 18 k-points, bands at 8 k-points): 2.2 min on 32 vCPUs (Intel Xeon).", "r²SCAN single point, 2 runs (72 atoms): 16 s (12 k-points) and 41 s (48 k-points) on 16 vCPUs.", "r²SCAN single point with band energies, 2 runs (72 atoms, 12 k-points): 27 s (bands at 44 k-points) and 45 s (bands at 22 k-points) on 16 vCPUs.", "r²SCAN+SOC single point with band energies (72 atoms, 12 k-points, with a search for the band edges over many further k-points): 2.5 min on 16 vCPUs (AMD EPYC).", "Together these used 2.4 vCPU-hours.", "Of these, the runs added for a study of the band edges with spin–orbit coupling (methods run: r²SCAN, r²SCAN+SOC) used 75 vCPU-minutes.", "A calculation may also rest on runs that weren't added for it."]}}